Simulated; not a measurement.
{"formula": "Zr2FePd9", "space_group": "P4/mmm", "property": "orbital make-up of the electronic states", "method": {"name": "r²SCAN, with Löwdin's projections of the states", "program": "our DFT code", "known_error": "In our tests on 61 crystals, our DFT code and VASP agreed within 0.05 eV on a centre and 1 point on a share nine times in ten, but another choice of orbitals often changes a share by 10 to 60% of itself, and typically moves a centre by 0.1 eV, or by 0.3 for an early metal's d and 0.7 for a metal's p."}, "notes": ["Our DFT code projects the states on free atoms' orbitals, made orthogonal by Löwdin's method, and our own script averages over energy, so counts and shares are approximate.", "A shell's centre is the mean energy of the middle 80% of its filled states, over all its element's atoms, and its marks are the means around their 10% and 90% points. Its count includes its share of the bonds, so a formally empty shell has one too.", "Energies are from the Fermi level, and states are counted down to −12 eV, or −17 for Zr 4d. A shell may have gaps between its marks, so its centre is a mean and needn't be a level. Weight in a distant band can pull a mark far out, and the centre too.", "Densities of states are of both spins, and are converged to about 5%, except beside narrow peaks and in dips. Those at the Fermi level are averaged over about 0.1 eV, so beside a steep edge they take in its tail.", "The rest of the states lies in shells that aren't named, such as most elements' outer s, or in no orbital, as between the atoms. Most metals' empty p shells aren't projected on, so their neighbours' counts and shares take in part of that weight.", "The remaining notes are on the crystal's structure and ground state.", "r²SCAN can give a metal moments that are too large, or that the real one lacks, and can choose the wrong order."], "structure": {"cell": {"a": 3.965, "c": 11.816}, "sites": [["Zr", "2g", 0, 0, 0.3265], ["Fe", "1a", 0, 0, 0], ["Pd", "1c", 0.5, 0.5, 0], ["Pd", "2e", 0, 0.5, 0.5], ["Pd", "2h", 0.5, 0.5, 0.3312], ["Pd", "4i", 0, 0.5, 0.1613]], "relaxed_in": "r²SCAN", "starting_structure": "a calculated one from the Alexandria database"}, "values": {"filled_shells": {"Zr 4d": {"electrons_per_atom": 2.8, "centre_eV": -3.23, "lower_mark_eV": -5.2, "upper_mark_eV": -0.7}, "Fe 3d": {"electrons_per_atom": 6.3, "centre_eV": -4.23, "lower_mark_eV": -5.5, "upper_mark_eV": -1.3}, "Pd 4d": {"electrons_per_atom": 9.3, "centre_eV": -3.12, "lower_mark_eV": -5.0, "upper_mark_eV": -1.2}}, "states_at_the_fermi_level_per_eV_per_atom": 0.16, "mean_states_per_eV_per_atom_in_ranges_from_the_fermi_level": {"−1.5 to 0 eV": 0.84, "−0.3 to 0 eV": 0.3, "0 to 0.3 eV": 0.16, "0 to 1.5 eV": 0.53}, "shares_at_the_fermi_level_percent": {"Fe 3d": 21, "Pd 4d": 20, "Zr 4d": 20, "the rest": 39}, "states_at_the_fermi_level_per_eV_per_atom_of_its_element": {"Zr 4d": 0.19, "Fe 3d": 0.39, "Pd 4d": 0.043}}, "ground_state": {"method": "r²SCAN", "program": "our DFT code", "energy_above_hull_meV_per_atom": 0, "magnetic_order": "antiferromagnetic"}, "notes_on_the_results": {"notes": ["Within 1.5 eV of the Fermi level the density of states, per eV and atom and averaged over about 0.1 eV, is highest (1.41) at the upper end of that range. Within 1.5 eV of the Fermi level it is lowest (0.15) at +0.15 eV."]}, "run_times": {"this_property": ["Our DFT code, r²SCAN single point with density of states (24 atoms, 225 k-points, 1,377-point k-mesh for the density of states, spin-polarised): 9.9 min on 16 vCPUs (AMD EPYC)."]}}